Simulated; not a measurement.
{"formula": "KV3O8", "space_group": "P2_1/m", "property": "dielectric response", "method": {"name": "r²SCAN perturbation theory, at 0 K", "program": "dft", "known_error": "In our tests against measurements, in r²SCAN, electronic permittivities under 5, in transition metals' compounds, were typically 10% off (4 crystals), and static ones under 20 were 4% off (85, mostly measured at room temperature)."}, "notes": ["The indices and the reflectance, at normal incidence, hold well below the gap and above the vibrations, and the polarisability is by Clausius and Mossotti's relation. A single permittivity is a mean over directions, and the single index and the reflectance follow from the mean electronic permittivity. The principal indices are listed lowest first, and the birefringence is their spread.", "Tensors have x along a and y in the plane of a and b, and a Born tensor is that of the atom at its site's listed position, with a row for each direction of the field. An element's sites are numbered in the structure's order.", "The listed frequencies are harmonic, at Γ and transverse, with each degenerate set given once. Stability away from Γ wasn't calculated.", "The remaining notes are on the crystal's structure and ground state.", "In our tests on thirteen oxides of pentavalent V, the gap in r²SCAN was from 13% narrower than the measured one to 30% wider, and more often wider."], "values": {"static_permittivity": 17.4, "electronic_permittivity": 4.22, "ionic_permittivity": 13.2, "refractive_index": 2.05, "principal_refractive_indices": [1.745, 2.181, 2.202], "birefringence": 0.457, "reflectance_below_the_gap": 0.119, "electronic_polarisability_Å3_per_formula_unit": 19.8, "static_permittivity_tensor": [[19.2, 0, 1.67], [0, 26.8, 0], [1.67, 0, 6.33]], "electronic_permittivity_tensor": [[4.8, 0, 0.31], [0, 4.76, 0], [0.31, 0, 3.1]], "born_charges_e": [{"site": "K", "mean": 1.43, "tensor": [[1.29, 0, 0.02], [0, 1.23, 0], [0.17, 0, 1.78]]}, {"site": "V1", "mean": 5.1, "tensor": [[6.93, 0, 2.25], [0, 6.2, 0], [0.78, 0, 2.19]]}, {"site": "V2", "mean": 4.19, "tensor": [[4.77, -0.01, -0.27], [-0.05, 5.15, 1.44], [0.39, 0.19, 2.64]]}, {"site": "O1", "mean": -2.17, "tensor": [[-1.9, 0, 0.11], [0, -3.78, 0], [-0.09, 0, -0.82]]}, {"site": "O2", "mean": -1.09, "tensor": [[-1.61, 0, 0.67], [0, -0.77, 0], [0.28, 0, -0.91]]}, {"site": "O3", "mean": -1.99, "tensor": [[-3.35, 1.23, -0.73], [1.09, -1.73, 0.17], [-0.32, 0.25, -0.88]]}, {"site": "O4", "mean": -2.51, "tensor": [[-2.93, 1.55, 0.07], [1.71, -3.27, 1.77], [-0.19, 0.84, -1.32]]}, {"site": "O5", "mean": -1.33, "tensor": [[-0.84, 0.46, -0.6], [0.44, -1.59, 0.92], [-0.46, 0.75, -1.56]]}], "infrared_active_frequencies_cm-1": [44, 78, 80, 134, 149, 164, 182, 185, 230, 242, 254, 264, 291, 300, 304, 336, 349, 366, 409, 411, 422, 452, 473, 497, 539, 621, 659, 698, 753, 774, 1010, 1026, 1047], "permittivity_that_each_adds": [3.13, 0.38, 0.74, 0.61, 0.0, 0.15, 0.0, 0.02, 0.58, 0.56, 0.48, 0.66, 0.01, 1.08, 1.95, 0.04, 0.14, 0.01, 0.01, 0.22, 0.38, 0.2, 0.11, 1.0, 0.08, 0.13, 0.02, 0.31, 0.06, 0.04, 0.05, 0.03, 0.05], "other_optical_frequencies_cm-1": [69, 79, 107, 109, 128, 146, 154, 172, 187, 189, 215, 223, 233, 245, 268, 272, 300, 308, 322, 322, 389, 392, 447, 459, 505, 510, 537, 566, 645, 653, 672, 809, 823, 1024, 1026, 1053], "highest_polar_longitudinal_frequency_cm-1": 1074}, "structure": {"cell": {"a": 5.001, "b": 8.396, "c": 7.702, "beta": 98.37}, "sites": [["K", "2e", 0.0387, 0.25, 0.4395], ["V", "2e", 0.0735, 0.25, 0.9268], ["V", "4f", 0.4463, 0.5543, 0.1879], ["O", "2e", 0.4068, 0.25, 0.739], ["O", "2e", 0.8901, 0.25, 0.0789], ["O", "4f", 0.1226, 0.6003, 0.2319], ["O", "4f", 0.3179, 0.0877, 0.9942], ["O", "4f", 0.4205, 0.5652, 0.6638]], "relaxed_in": "r²SCAN", "starting_structure": "a calculated one from the Materials Project"}, "ground_state": {"method": "r²SCAN", "program": "dft", "energy_above_hull_meV_per_atom": 0, "magnetic_order": "none"}, "notes_on_the_results": {"notes": ["Of the 13.2 that the ions add to the mean permittivity, 3.13 comes from the vibration at 44 cm⁻¹ (kinetic energy 84% K and 10% O), 1.95 from that at 304 cm⁻¹ (56% V and 44% O) and 1.08 from that at 300 cm⁻¹ (68% O and 32% V). The polar vibrations' mean frequency, weighted by what each adds and taken over inverse squares, is 83 cm⁻¹.", "The lowest optical vibration's kinetic energy is 84% K and 10% O, and the highest one's 74% O and 26% V.", "The structure's symmetry forbids piezoelectricity."]}, "run_times": {"this_property": ["r²SCAN DFPT Γ-point phonons, permittivity and Born charges with their ground state (24 atoms, 48 k-points, further k-points of its own for the field's response): 63 s on 16 vCPUs (AMD EPYC).", "r²SCAN DFPT Γ-point phonons with their ground state (24 atoms, 200 k-points): 4.6 min on 16 vCPUs (Intel Xeon).", "Together these used 90 vCPU-minutes."]}}